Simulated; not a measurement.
{"material": "amorphous In₄₀Sn₂₃Zn₂₃W₁₄ oxide", "nominal_atomic_percent": {"In": 14.76, "O": 63.1, "Sn": 8.49, "W": 5.17, "Zn": 8.49}, "how_its_cells_were_made": "The learned potential PET-MAD-S 1.6 cooled 6 melts of about 99 atoms (starting temperature 3200 to 3800 K) at 70 to 220 K/ps, with its pressure corrected to DFT's, to 45% of their starting temperature, and then to 300 K in a few ps. VASP, in r²SCAN+rVV10 without spin, then relaxed each glass's atoms and volume at 0 K. Springs kept the hot anions from pairing. So fast a quench leaves more disorder than a real glass has, and the composition may really crystallise or unmix.", "cell": "Number 1 of 6. One cell's values scatter about the glass's.", "atoms_in_the_cell": {"In": 14, "O": 62, "Sn": 9, "W": 5, "Zn": 8}, "structure": {"method": "A learned potential's quench, last relaxed in r²SCAN+rVV10 by our DFT code.", "cubic_cell_side_angstrom": 10.947, "positions_angstrom": {"In": [[3.86, 8.58, 4.08], [9.72, 5.55, 6.56], [3.27, 3.89, 1.87], [4.82, 2.71, 6.81], [0.92, 6.65, 9.31], [2.0, 4.82, 4.68], [6.85, 3.65, 0.3], [9.93, 9.39, 0.6], [4.56, 0.93, 9.63], [4.04, 6.05, 10.11], [8.25, 6.03, 3.2], [9.4, 8.96, 7.88], [3.67, 6.0, 7.04], [10.34, 9.96, 4.47]], "O": [[2.95, 4.01, 6.32], [3.58, 0.94, 5.89], [7.48, 7.36, 9.37], [6.36, 2.11, 10.0], [6.59, 4.84, 4.09], [1.48, 2.63, 1.46], [2.57, 8.14, 2.36], [0.6, 6.0, 5.63], [0.2, 7.71, 0.6], [0.95, 0.47, 4.61], [0.76, 1.94, 6.67], [0.7, 2.52, 9.53], [10.83, 5.11, 10.28], [10.25, 7.12, 7.97], [9.83, 10.02, 9.59], [8.16, 8.51, 1.23], [2.68, 7.8, 10.26], [5.27, 7.82, 0.03], [8.36, 4.69, 8.04], [8.59, 6.62, 5.13], [2.77, 0.44, 2.6], [2.06, 5.46, 2.78], [5.6, 9.13, 5.38], [9.2, 1.61, 8.61], [3.31, 10.53, 0.0], [4.46, 9.83, 8.32], [0.38, 8.16, 3.98], [4.87, 9.33, 2.42], [9.46, 0.86, 5.23], [8.53, 0.84, 0.65], [6.85, 7.66, 3.59], [5.97, 2.29, 5.02], [9.76, 3.66, 5.4], [4.0, 3.22, 3.72], [8.89, 3.49, 10.89], [5.94, 1.09, 7.64], [8.51, 9.28, 5.48], [10.2, 5.75, 2.53], [0.04, 4.31, 7.74], [7.42, 2.57, 2.61], [2.74, 5.04, 0.32], [2.51, 5.16, 8.69], [9.97, 2.13, 3.06], [5.89, 5.06, 10.03], [7.5, 9.82, 7.97], [2.62, 9.38, 5.56], [9.87, 10.45, 2.5], [6.28, 10.45, 10.23], [1.69, 10.74, 8.39], [0.08, 9.45, 6.46], [7.33, 10.94, 3.11], [3.47, 2.29, 8.37], [2.09, 7.57, 7.68], [3.53, 2.02, 0.23], [0.72, 0.13, 0.4], [5.35, 3.76, 1.76], [7.69, 5.5, 1.3], [5.44, 4.72, 7.08], [3.19, 6.8, 5.14], [1.29, 2.92, 4.19], [4.95, 7.03, 8.4], [6.94, 7.23, 6.86]], "Sn": [[3.69, 8.78, 0.86], [1.75, 0.1, 6.44], [0.85, 7.01, 2.35], [6.02, 8.78, 9.11], [1.29, 7.84, 5.86], [9.74, 3.52, 9.1], [7.48, 0.71, 9.03], [6.68, 5.72, 8.31], [1.8, 3.31, 7.9]], "W": [[7.19, 8.12, 5.33], [10.62, 2.21, 4.89], [2.2, 0.98, 1.02], [8.64, 0.96, 2.37], [5.99, 3.29, 3.55]], "Zn": [[5.05, 10.64, 6.57], [7.22, 7.08, 0.33], [2.82, 1.61, 4.2], [2.7, 9.13, 8.76], [0.12, 0.58, 9.35], [9.62, 5.08, 0.83], [1.27, 3.86, 10.85], [6.75, 9.32, 2.17]]}}, "density": {"method": "The volume that VASP's r²SCAN+rVV10 gave after the learned potential's quench.", "known_error": "It was 4% from the measured density (root mean square) in 45 oxide glasses and dense films.", "g_per_cm3": 6.47}, "thermal_conductivity": {"method": "Calculated by the harmonic theory of Allen and Feldman, in r²SCAN+rVV10 without spin, by our plane-wave PAW DFT code. That relaxed the cell's atoms again at its volume, to 0.003 eV/Å, and found its force constants by perturbation theory, at 500 eV and Γ. They were interpolated to 4×4×4 wavevectors, with the long-ranged forces of the Born charges. A mode's diffusivity sums its couplings to the others by the heat flux, and we gave that sum's delta function a Gaussian's standard deviation of 1 meV, which is four spacings of the lower half of the modes. The modes have Bose–Einstein statistics, and the structure is frozen at every temperature. Anharmonicity, the long free paths of sound waves, any electrons' heat and a film's interfaces are left out.", "known_error": "It usually reads low, and it failed its check on films. For about 55 bulk oxide glasses at room temperature, it gave a median 0.8 of the measured value, and 0.65 to 1.1 for eight in ten. About a quarter of those were measured as diffusivities, which we multiplied by our own heat capacities. For 19 oxide and nitride films the median was 0.8 too, but that range was 0.5 to 1.6, and it predicted the changes between one laboratory's films no better than assuming none. In–Zn and In–Ga–Zn oxides read 0.45 to 0.75, and no oxide of Hf or Zr could be checked. Other temperatures are nearly unchecked, and the cold values can be much lower still, as Si₃N₄'s was at 100 K.", "at_300_k_w_per_m_k": 0.681, "along_x_y_and_z_at_300_k_w_per_m_k": [0.68, 0.712, 0.652], "by_temperature_w_per_m_k": {"100 K": 0.393, "150 K": 0.509, "200 K": 0.588, "250 K": 0.643, "300 K": 0.681, "400 K": 0.728, "500 K": 0.754, "600 K": 0.77}}, "dielectric_response": {"method": "Perturbation theory in r²SCAN+rVV10 by our DFT code, on a shifted 2×2×2 mesh, with the ions' part from the harmonic modes at Γ. One soft mode can dominate that part in a cell.", "known_error": "These weren't themselves checked against measurements. In 356 oxide cells both constants were a median 2% above those of a method in VASP, whose static constant erred by about 25% against measured oxides. That one was 1.6 to 1.8 times too high for five of nine films with much La or Zr, and only 0.4 to 0.6 of the four highest measured constants, those of Nb₂O₅, SrTa₂O₆, LaLuO₃ and a bismuth borate.", "electronic_dielectric_constant": 4.15, "static_dielectric_constant": 14.3, "mean_born_charges_e": {"In": 3.38, "O": -2.06, "Sn": 4.01, "W": 5.42, "Zn": 2.17}}, "notes_on_the_results": {"remarks": ["1 of the 6 melts showed Bragg peaks at first, and ended amorphous only when cooled again, faster."]}, "run_times": ["r²SCAN+rVV10 relaxation, perturbation theory with a field and Allen–Feldman sums in our DFT code (98 atoms): 586 s on 16 vCPUs (AMD EPYC)."]}